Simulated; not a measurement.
{"formula": "Ca17Mg11Al", "space_group": "Cm", "property": "relaxed structure and formation energy", "method": {"name": "r²SCAN", "program": "dft", "known_error": "On alloys and other crystals with few anions or none in our tests, it missed measured formation enthalpies by 0.05 eV per atom and volumes by 1.5% on average. Its competing phases and elements may have used any of our builds. Put on one zero, their energies agreed within 0.13 meV per atom in nine of ten, but about one magnetic run in fifty ended in another state."}, "notes": ["A learned potential took the relaxation's first steps, and DFT finished it. No distortion of lower symmetry was looked for, except any that an order of spins or orbitals brings, so the crystal may be unstable against one.", "The hull is built from a list of measured and predicted phases of these elements, in the same method. Most of those were relaxed by a learned potential and then loosely by DFT, which in a few left the potential's cell as it was.", "The states at the Fermi level are averaged over about 0.1 eV.", "A label such as Ca1 counts that element's sites, in the structure's order.", "The formation energy is relative to fcc Ca, hcp Mg and fcc Al.", "Our list of phases has no other structure of this formula, so none was compared."], "caution": "Some of these results are doubtful; see the notes after them.", "values": {"formation_energy_eV_per_atom": -0.039, "energy_above_hull_meV_per_atom": 59, "cohesive_energy_eV_per_atom": 2.03, "band_gap_eV": 0.0, "states_at_fermi_level_per_eV_per_atom": 0.75, "unenhanced_sommerfeld_coefficient_mJ_per_K2_per_mol_of_atoms": 1.77, "density_g_per_cm3": 1.69, "volume_Å3_per_atom": 32.99, "magnetic_order": "ferrimagnetic", "kind_of_order_is_decided_in_this_method": true, "net_moment_μB_per_formula_unit": 0.21, "dimensions_of_bonding": 3, "is_polar": true, "nearest_neighbours_Å": {"Mg–Al": 3.05, "Mg–Mg": 3.1, "Ca–Mg": 3.31, "Ca–Al": 3.34, "Ca–Ca": 3.51}, "neighbours": {"Ca1": "7 Ca at 3.51 to 3.70 Å, 4 Mg (2 at 3.61 and 2 at 3.68 Å) and 1 Al at 3.69 Å", "Ca2": "6 Mg (4 at 3.50 and 2 at 3.51 Å) and 7 Ca (4 at 3.54 to 3.65 and 3 at 4.22 to 4.30 Å)", "Ca3": "7 Ca (4 at 3.51 to 3.74 and 3 at 4.25 to 4.27 Å) and 9 Mg at 3.61 to 4.13 Å", "Ca4": "1 Al at 3.47 Å, 11 Mg at 3.50 to 3.84 Å and 4 Ca (1 at 3.54, 2 at 3.63 and 1 at 3.74 Å)", "Ca5": "5 Mg (2 at 3.43, 1 at 3.59 and 2 at 4.03 Å) and 8 Ca (7 at 3.64 to 3.78 and 1 at 4.25 Å)", "Ca6": "5 Mg at 3.44 to 3.64 Å and 8 Ca at 3.60 to 4.27 Å", "Ca7": "1 Al at 3.46 Å, 4 Mg at 3.47 to 3.61 Å and 7 Ca at 3.52 to 3.94 Å", "Ca8": "8 Ca (7 at 3.53 to 3.76 and 1 at 4.22 Å) and 5 Mg at 3.56 to 3.80 Å", "Ca9": "2 Mg at 3.31 and 3.61 Å, 1 Al at 3.34 Å and 8 Ca at 3.55 to 4.13 Å [2 more Mg at 4.07 to 4.19 Å]", "Ca10": "5 Mg at 3.47 to 3.66 Å and 7 Ca at 3.59 to 3.94 Å", "Ca11": "1 Al at 3.47 Å, 5 Ca (4 at 3.52 to 3.63 and 1 at 4.13 Å) and 8 Mg at 3.54 to 4.11 Å", "Mg1": "1 Al at 3.05 Å, 2 Mg at 3.16 Å and 8 Ca at 3.59 to 3.71 Å", "Mg2": "2 Mg at 3.10 and 3.21 Å, 1 Al at 3.20 Å and 8 Ca at 3.31 to 3.80 Å", "Mg3 and Mg5": "3 Mg at 3.16 to 3.21 Å and 9 Ca at 3.44 to 4.10 Å", "Mg4": "3 Mg (1 at 3.15, 1 at 3.19 and 1 at 3.21 Å) and 7 Ca at 3.47 to 3.78 Å", "Mg6": "3 Mg (1 at 3.15, 1 at 3.16 and 1 at 3.21 Å) and 8 Ca at 3.59 to 3.77 Å", "Al": "3 Mg (1 at 3.05 and 2 at 3.20 Å) and 8 Ca at 3.34 to 3.69 Å"}, "lowest_mixture_of_other_formulas": [{"formula": "CaMg2", "space_group": "P6_3/mmc", "share_of_atoms": 0.569, "formation_energy_eV_per_atom": -0.131, "structure_is_from": "the Materials Project"}, {"formula": "Ca", "share_of_atoms": 0.305}, {"formula": "Ca8Al3", "space_group": "P-1", "share_of_atoms": 0.126, "formation_energy_eV_per_atom": -0.185, "structure_is_from": "the Materials Project"}], "energy_above_that_mixture_meV_per_atom": 59}, "structure": {"cell": {"a": 12.393, "b": 17.209, "c": 10.695, "beta": 122.99}, "sites": [["Ca", "2a", 0, 0, 0], ["Ca", "2a", 0.0091, 0, 0.4079], ["Ca", "2a", 0.309, 0, 0.0621], ["Ca", "2a", 0.3286, 0, 0.7248], ["Ca", "2a", 0.7096, 0, 0.3953], ["Ca", "4b", 0.1028, 0.205, 0.0339], ["Ca", "4b", 0.2651, 0.3704, 0.7074], ["Ca", "4b", 0.311, 0.2999, 0.4064], ["Ca", "4b", 0.3457, 0.3624, 0.0988], ["Ca", "4b", 0.4745, 0.1649, 0.2941], ["Ca", "4b", 0.4898, 0.1729, 0.7121], ["Mg", "2a", 0.4928, 0, 0.5204], ["Mg", "4b", 0.0685, 0.4101, 0.0547], ["Mg", "4b", 0.0466, 0.0918, 0.7223], ["Mg", "4b", 0.1431, 0.1841, 0.5399], ["Mg", "4b", 0.23, 0.0925, 0.35], ["Mg", "4b", 0.3053, 0.1876, 0.8915], ["Al", "2a", 0.6545, 0, 0.8607]], "relaxed_in": "r²SCAN", "before_relaxation": {"source": "a calculated one from the Alexandria database", "space_group": "Cm", "cell": {"a": 12.444, "b": 16.865, "c": 10.495, "beta": 119.65}, "sites": [["Ca", "2a", 0, 0, 0], ["Ca", "2a", 0.0076, 0, 0.4004], ["Ca", "2a", 0.2987, 0, 0.0577], ["Ca", "2a", 0.3126, 0, 0.705], ["Ca", "2a", 0.6851, 0, 0.3458], ["Ca", "4b", 0.089, 0.2064, 0.033], ["Ca", "4b", 0.2571, 0.3798, 0.6929], ["Ca", "4b", 0.3065, 0.3029, 0.397], ["Ca", "4b", 0.3093, 0.3725, 0.0716], ["Ca", "4b", 0.4683, 0.1714, 0.2757], ["Ca", "4b", 0.4819, 0.1777, 0.6961], ["Mg", "2a", 0.4852, 0, 0.4983], ["Mg", "4b", 0.0333, 0.4089, 0.0183], ["Mg", "4b", 0.0427, 0.0938, 0.72], ["Mg", "4b", 0.14, 0.188, 0.5347], ["Mg", "4b", 0.2334, 0.094, 0.3449], ["Mg", "4b", 0.29, 0.1935, 0.8788], ["Al", "2a", 0.6208, 0, 0.8277]]}}, "notes_on_the_results": {"notes": ["The crystal's relaxation moved far from the starting structure.", "Without a learned potential's first steps, DFT ends in a similar structure, which isn't clearly lower.", "DFT often gives a metal weak moments that the real one lacks, so this one's may not be real."]}, "run_times": {"relaxation_and_ground_state": ["The learned potential PET-MAD, first guess at the structure, which DFT may not use (29 atoms): 10 s on 4 vCPUs (AMD EPYC).", "r²SCAN single point, 10 runs (29 atoms): from 19 s (36 k-points, light settings) to 4.7 min (36 k-points, spin-polarised, light settings) on 16 vCPUs, summing to 20 min.", "r²SCAN relaxation, 4 runs (29 atoms): from 30 s (45 k-points, 5 steps) to 6.7 min (45 k-points, spin-polarised, 6 steps) on 16 vCPUs, summing to 9.0 min.", "r²SCAN single point with band energies (29 atoms, 96 k-points, bands at 94 k-points, spin-polarised): 3.8 min on 16 vCPUs (AMD EPYC).", "Together these used 8.8 vCPU-hours."]}}